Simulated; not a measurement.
{"formula": "TlCu(SeO4)2", "space_group": "R-3", "property": "refractive index and optical absorption", "method": {"name": "r²SCAN by independent particles, moved to HSE06's gap, without excitons, local fields, phonons or spin–orbit coupling", "program": "dft", "known_error": "We have no test on magnets, and in our tests on 54 other crystals with direct gaps over 1.2 eV, it missed the refractive index measured below the gap by 3% on average."}, "notes": ["The onsets share the error of HSE06's gap. In our tests on nine magnetic oxides of copper, HSE06's gap was always wider than the measured one, by 1.4 eV on average.", "Coordinates of k are in the reciprocal axes of the conventional cell.", "The remaining notes are on the crystal's structure and ground state.", "r²SCAN binds monovalent Cu in oxides too weakly against divalent Cu and the metal, by about 0.1 eV for each Cu atom in our test against measurement. So it makes Cu₂O unstable against CuO and Cu, though the real one is stable.", "r²SCAN can choose the wrong magnetic order, or give one to a crystal that really has none."], "caution": "Some of these results are doubtful; see the notes after them.", "structure": {"cell": {"a": 4.888, "c": 25.57}, "sites": [["Tl", "3a", 0, 0, 0], ["Cu", "3b", 0, 0, 0.5], ["Se", "6c", 0, 0, 0.2325], ["O", "6c", 0, 0, 0.2962], ["O", "18f", 0.0002, 0.3542, 0.1206]], "relaxed_in": "r²SCAN", "starting_structure": "a calculated one from the Alexandria database"}, "values": {"refractive_index_at_long_wavelengths": 2.21, "electronic_permittivity": 4.86, "refractive_index_at_589_nm": 2.36, "refractive_index_at_589_nm_by_polarisation": {"across c": 2.34, "along c": 2.42}, "birefringence_at_long_wavelengths": 0.012, "birefringence_at_589_nm": 0.084, "abbe_number": null, "onset_of_direct_absorption_at_1_per_μm_eV": 1.52, "onset_above_band_gap_eV": 0.0, "onset_of_direct_absorption_at_10_per_μm_eV": 1.74, "direct_absorption_at_589_nm_per_μm": 3.5, "efficiency_of_an_ideal_solar_cell_0.5_μm_thick_by_direct_absorption_percent": 31.4}, "ground_state": {"method": "r²SCAN", "program": "dft", "energy_above_hull_meV_per_atom": 50, "magnetic_order": "ferromagnetic", "kind_of_order_is_decided_in_this_method": false}, "notes_on_the_results": {"notes": ["Every transition is moved up by 0.77 eV, which makes the least direct gap 1.52 eV, as in HSE06. That is also its band gap, to within 0.02 eV.", "The transition across r²SCAN's least direct gap, at the zone-boundary point k = (0.5, 0, 0.5), is weak: its Kane energy 2|p|²/m is 0.10 eV, as a mean over polarisations (0.13 across c and 0.03 along c). The first transition at that point whose mean Kane energy is 1 eV or more lies 2.04 eV higher.", "The polarisations' onsets lie close together: their spread, from where one reaches 1 per μm to where all do, is 0.02 eV.", "Up to 9 eV, the mean ε₂, smoothed by 0.1 eV, has 6 peaks, of which the lowest in energy and the most prominent are 3.0 at 1.8 eV, 3.7 at 2.4 eV, 3.0 at 3.6 eV and 4.0 at 7.4 eV.", "Light of 589 nm lies above the direct gap, so the index there is the real part of a complex one, which we haven't tested and which can change fast with the wavelength. The mean index rises by 0.0445 from 656 to 486 nm, for an Abbe number of 31.0, which doesn't count, since the crystal absorbs at or near those wavelengths.", "Sunlight (AM1.5G) offers 28.5 mA/cm² above the band gap of 1.51 eV, of which a film 500 nm thick on a mirror, with no reflection at its front, absorbs 28.1. With only the radiative loss of a perfect absorber with that gap, a film's efficiency would be 31.4%. That is as uncertain as the absorption near the edge.", "The shift exceeds the gap that it corrects, so the strength of the absorption near the edge is uncertain. Where that absorption is strong, the index is uncertain too, even at long wavelengths. In a magnet one shift for all transitions is crude, and those within an ion's own shell, which colour many such crystals, are missing. If p, d or f levels of Tl form a band edge, spin–orbit coupling mixes them, which can brighten a weak or forbidden transition, though not one that parity forbids.", "The remaining notes are on the crystal's structure and ground state.", "The magnetic order is undecided, since the lowest states are too close to rank with confidence.", "The gap depends on the order: in r²SCAN and on the same k-points, another state, with opposed spins and no net moment, has a gap that is 0.06 eV wider.", "Without a U, the gap in r²SCAN of a compound with moments on an open d shell can be several times too narrow."]}, "run_times": {"this_property": ["HSE06 single point with band energies (12 atoms, 49 k-points, bands at 5 k-points, spin-polarised): 60 s on 16 vCPUs (Intel Xeon).", "r²SCAN single point with independent-particle optics (12 atoms, 256 k-points, 95 bands, k·p interpolation between the k-points, spin-polarised): 46 s on 16 vCPUs (Intel Xeon).", "r²SCAN single point with independent-particle optics (12 atoms, 256 k-points, 1 k-point for the optics, 17 empty bands, spin-polarised): 18 s on 16 vCPUs (Intel Xeon).", "Together these used 33 vCPU-minutes."]}}